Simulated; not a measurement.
{"formula": "Ag2Al2TeSe3", "space_group": "C2", "property": "a calculation that gave no result", "of": {"calculation": "a switching path"}, "method": {"name": "a switching path, for the crystal as relaxed in r²SCAN+rVV10", "program": "The DFT code for the ground state"}, "notes": ["The remaining notes are on the crystal's structure and ground state.", "r²SCAN+rVV10 puts Cu's and Ag's filled d levels too high, so such a compound's gap is typically 0.6 to 1.1 eV too narrow, and can close."], "structure": {"cell": {"a": 12.573, "b": 6.013, "c": 6.137, "beta": 117.71}, "sites": [["Ag", "4c", 0.133, 0, 0.873], ["Al", "4c", 0.129, 0.5251, 0.3892], ["Te", "2a", 0, 0.2886, 0], ["Se", "2b", 0, 0.7369, 0.5], ["Se", "4c", 0.2495, 0.2697, 0.7107]], "relaxed_in": "r²SCAN+rVV10", "starting_structure": "a calculated one from the Open Quantum Materials Database"}, "ground_state": {"method": "r²SCAN+rVV10", "program": "dft", "energy_above_hull_meV_per_atom": 29, "magnetic_order": "none"}, "notes_on_the_results": {"notes": ["The polarisation would be the change from a reference, a non-polar structure halfway to the reversed crystal, and each one that DFT was given couldn't be relaxed, or changed too far as it relaxed. The search found only far references, which take a large shear, or a shift of over 1.2 Å for some atom or 0.56 Å as a root mean square. A real crystal may well not switch by so long a route. Of six far references that were found, DFT was given only the nearest two."]}, "run_times": {"this_calculation": ["The learned potential PET-OMat, screening of polarisation-switching paths (8 atoms, 6 paths): 24 s on 4 vCPUs (AMD EPYC).", "r²SCAN+rVV10 relaxation, 2 runs (8 atoms): 22 s (50 k-points, 16 steps) and 26 s (72 k-points, 20 steps) on 4 vCPUs (Intel Xeon).", "r²SCAN+rVV10 relaxation, 5 runs (8 atoms): from 13 s (240 k-points, 8 steps) to 27 s (240 k-points, 11 steps) on 16 vCPUs, summing to 85 s.", "r²SCAN+rVV10 single point (8 atoms, 588 k-points): 15 s on 16 vCPUs (Intel Xeon).", "Together these used 31 vCPU-minutes."]}}